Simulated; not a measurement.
{"formula": "Ca3Ce2ThP6", "space_group": "C2/m", "property": "effective masses", "method": {"name": "r²SCAN+rVV10 without spin–orbit coupling or phonons, as the bare bands' conductivity masses, averaged over each edge's carriers at 300 K", "program": "The DFT code and BoltzTraP2 26.3.1"}, "notes": ["A carrier's mass is the harmonic mean over directions.", "The distance to the next band is the least at one k-point, among the states within 0.1 eV of the edge.", "A density-of-states mass gives the effective density of states at 300 K, and can lie under the conductivity mass where a band isn't parabolic.", "Spin–orbit coupling splits a degenerate valence top, and can make the holes' density-of-states mass lighter.", "In reality an actinide's 5f bands are much changed by spin–orbit coupling and by correlation, which are left out, so the figures for any edge that is made of them are only a rough guide.", "Coordinates of k are in the reciprocal axes of the conventional cell.", "The remaining notes are on the crystal's structure and ground state.", "r²SCAN leaves the 4f electron of trivalent Ce at the Fermi level, which can make an insulator a metal. A partly filled 4f shell has several states in r²SCAN, and a calculation can end in one that is up to 0.1 eV per atom above the lowest."], "caution": "Some of these results are doubtful; see the notes after them.", "structure": {"cell": {"a": 7.185, "b": 12.444, "c": 7.074, "beta": 109.79}, "sites": [["Ca", "2a", 0, 0, 0], ["Ca", "4g", 0, 0.3335, 0], ["Ce", "4h", 0, 0.1667, 0.5], ["Th", "2d", 0, 0.5, 0.5], ["P", "4i", 0.241, 0, 0.7358], ["P", "8j", 0.2472, 0.3312, 0.735]], "relaxed_in": "r²SCAN+rVV10", "starting_structure": "a calculated one from the Alexandria database"}, "values": {"electron_mass_mₑ": 27, "electron_masses_by_direction_mₑ": {"at 5° from the normal to the ab plane": 17, "at 5° from a": 35, "along b": 47}, "electron_density_of_states_mass_mₑ": 17, "effective_density_of_conduction_states_at_300_K_per_cm3": 1.8e+21, "conduction_bottom_at": "near k = (0.21, 1, 0.39)", "distance_to_the_next_conduction_band_eV": 0.0, "hole_mass_mₑ": 1.2, "hole_masses_by_direction_mₑ": {"at 2° from the normal to the ab plane": 1.3, "across that direction": 1.2}, "hole_density_of_states_mass_mₑ": 1.8, "effective_density_of_valence_states_at_300_K_per_cm3": 6.3e+19, "valence_top_at": "Γ", "distance_to_the_next_valence_band_eV": 0.0}, "ground_state": {"method": "r²SCAN+rVV10", "program": "dft", "energy_above_hull_meV_per_atom": 1, "magnetic_order": "none"}, "notes_on_the_results": {"notes": ["Two bands meet at the valence top, to within 5 meV.", "HSE06 puts the conduction bottom at zone-boundary point k = (0.5, 0.5, −0.5), so the electrons' masses may differ from these.", "The conduction band may be cerium's 4f, which r²SCAN misplaces.", "The remaining notes are on the crystal's structure and ground state.", "At its size, the gap in r²SCAN+rVV10 is typically 20 to 40% too narrow, by our tests, and can be under half the real one.", "Its Ce comes out tetravalent, with no moment, which is doubtful in a compound without N, O, F or Cl: in our tests Ce was trivalent in all 30 such compounds that had a gap and a measured structure, though most of their formulas ask for that. So the real crystal, if it exists, may have moments on Ce, and then a narrower gap or none, whatever the method's usual error."], "on_the_method": {"known_error": "We have no test on bands as narrow as its electrons', whose masses depend strongly on the functional, and whose real carriers often hop as small polarons."}}, "run_times": {"this_property": ["r²SCAN+rVV10 single point with band energies, 6 runs (12 atoms, 100 k-points): from 11 s (bands at 120 k-points) to 28 s (bands at 320 k-points) on 16 vCPUs, summing to 1.7 min.", "r²SCAN+rVV10 single point with band energies (12 atoms, 100 k-points, bands at 1 k-point): 13 s on 4 vCPUs (AMD EPYC).", "BoltzTraP2, band interpolation and Boltzmann transport (12 atoms, 20 bands, 700 irreducible k-points): 46 s on 4 vCPUs (AMD EPYC).", "Together these used 31 vCPU-minutes."]}}